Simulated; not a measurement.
{"formula": "SrSnGeO5", "space_group": "C2/c", "property": "dielectric response", "method": {"name": "r²SCAN perturbation theory, at 0 K", "program": "dft", "known_error": "In our tests against measurements, in r²SCAN, electronic permittivities of main-group and closed-shell compounds were typically 4% too high (65 crystals), and static ones under 20 were 4% off (85, mostly measured at room temperature)."}, "notes": ["The indices and the reflectance, at normal incidence, hold well below the gap and above the vibrations, and the polarisability is by Clausius and Mossotti's relation. A single permittivity is a mean over directions, and the single index and the reflectance follow from the mean electronic permittivity. The principal indices are listed lowest first, and the birefringence is their spread.", "Tensors have x along a and y in the plane of a and b, and a Born tensor is that of the atom at its site's listed position, with a row for each direction of the field. An element's sites are numbered in the structure's order.", "The listed frequencies are harmonic, at Γ and transverse, with each degenerate set given once. Stability away from Γ wasn't calculated.", "The values leave out spin–orbit coupling.", "The remaining notes are on the crystal's structure and ground state.", "The gap in r²SCAN is typically 20 to 30% too narrow, by our tests."], "values": {"static_permittivity": 11.2, "electronic_permittivity": 3.45, "ionic_permittivity": 7.79, "refractive_index": 1.86, "principal_refractive_indices": [1.83, 1.863, 1.883], "birefringence": 0.052, "reflectance_below_the_gap": 0.09, "electronic_polarisability_Å3_per_formula_unit": 11.6, "static_permittivity_tensor": [[12.3, 0, -1.8], [0, 9.33, 0], [-1.8, 0, 12.1]], "electronic_permittivity_tensor": [[3.36, 0, 0.02], [0, 3.54, 0], [0.02, 0, 3.47]], "born_charges_e": [{"site": "Sr", "mean": 2.51, "tensor": [[2.5, 0, 0.1], [0, 2.76, 0], [0.05, 0, 2.26]]}, {"site": "Sn", "mean": 4.24, "tensor": [[4.14, 0.37, -0.2], [0.43, 4.24, -0.14], [0.36, 0.09, 4.34]]}, {"site": "Ge", "mean": 3.28, "tensor": [[3.08, 0, 0.45], [0, 3.56, 0], [-0.2, 0, 3.19]]}, {"site": "O1", "mean": -2.02, "tensor": [[-1.58, 0, 0.56], [0, -1.95, 0], [0.43, 0, -2.52]]}, {"site": "O2", "mean": -2.0, "tensor": [[-1.84, 0.3, 0.16], [0.31, -2.31, -0.49], [0.2, -0.48, -1.86]]}, {"site": "O3", "mean": -2.0, "tensor": [[-2.23, -0.53, -0.62], [-0.45, -1.99, -0.27], [-0.52, -0.34, -1.78]]}], "infrared_active_frequencies_cm-1": [66, 136, 137, 163, 196, 198, 217, 240, 240, 255, 262, 272, 296, 368, 376, 401, 426, 445, 507, 690, 715, 726, 786, 791], "permittivity_that_each_adds": [2.07, 0.01, 0.09, 0.34, 0.71, 0.03, 0.01, 0.32, 0.88, 0.26, 0.44, 0.32, 0.5, 0.23, 0.25, 0.05, 0.23, 0.23, 0.09, 0.24, 0.21, 0.24, 0.0, 0.04], "other_optical_frequencies_cm-1": [55, 94, 133, 148, 199, 213, 215, 250, 266, 317, 318, 394, 416, 422, 456, 488, 662, 683, 706, 791, 835], "highest_polar_longitudinal_frequency_cm-1": 841}, "structure": {"cell": {"a": 6.917, "b": 9.322, "c": 7.32, "beta": 113.36}, "sites": [["Sr", "4e", 0, 0.3351, 0.25], ["Sn", "4a", 0, 0, 0], ["Ge", "4e", 0, 0.6856, 0.25], ["O", "4e", 0, 0.0766, 0.25], ["O", "8f", 0.1045, 0.2074, 0.6125], ["O", "8f", 0.1844, 0.4318, 0.9203]], "relaxed_in": "r²SCAN", "starting_structure": "a calculated one from the Alexandria database"}, "ground_state": {"method": "r²SCAN", "program": "dft", "energy_above_hull_meV_per_atom": 0, "magnetic_order": "none"}, "notes_on_the_results": {"notes": ["Of the 7.79 that the ions add to the mean permittivity, 2.07 comes from the vibration at 66 cm⁻¹ (kinetic energy 67% Sr and 23% Sn), 0.88 from that at 240 cm⁻¹ (65% O and 32% Sn) and 0.71 from that at 196 cm⁻¹ (38% Sn, 33% O and 26% Ge). The polar vibrations' mean frequency, weighted by what each adds and taken over inverse squares, is 118 cm⁻¹.", "The lowest optical vibration's kinetic energy is 88% Sr, and the highest one's 93% O.", "The structure's symmetry forbids piezoelectricity."]}, "run_times": {"this_property": ["r²SCAN DFPT Γ-point phonons, permittivity and Born charges with their ground state (16 atoms, 45 k-points, further k-points of its own for the field's response): 36 s on 16 vCPUs (AMD EPYC)."]}}